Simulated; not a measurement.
{"formula": "C24H16N2", "space_group": "P-1", "property": "band gap", "method": {"name": "HSE06, without phonons or spin–orbit coupling, but for the values that name the coupling", "program": "dft", "known_error": ""}, "notes": ["Coordinates of k are in the reciprocal axes of the conventional cell."], "values": {"band_gap_eV": 2.24, "gap_type": "direct", "valence_top_at": "zone-boundary point k = (0, 0, 0.5)", "conduction_bottom_at": "zone-boundary point k = (0, 0, 0.5)", "least_direct_gap_eV": 2.24, "band_gap_with_spin_orbit_eV": 2.24}, "structure": {"cell": {"a": 6.644, "b": 7.964, "c": 9.139, "alpha": 81.33, "beta": 70.87, "gamma": 62.6}, "sites": [["C", "2i", 0.0268, 0.2184, 0.371], ["C", "2i", 0.1115, 0.9344, 0.8451], ["C", "2i", 0.1356, 0.9972, 0.0903], ["C", "2i", 0.1881, 0.7994, 0.5859], ["C", "2i", 0.2427, 0.9347, 0.9391], ["C", "2i", 0.2445, 0.8644, 0.6893], ["C", "2i", 0.2849, 0.3264, 0.7737], ["C", "2i", 0.3023, 0.6272, 0.3435], ["C", "2i", 0.3354, 0.4241, 0.8599], ["C", "2i", 0.351, 0.7262, 0.4312], ["C", "2i", 0.4399, 0.251, 0.6303], ["C", "2i", 0.4577, 0.553, 0.1998], ["H", "2i", 0.1238, 0.3078, 0.8184], ["H", "2i", 0.1443, 0.6042, 0.3891], ["H", "2i", 0.2449, 0.9888, 0.1592], ["H", "2i", 0.2129, 0.4832, 0.9718], ["H", "2i", 0.4334, 0.8819, 0.8904], ["H", "2i", 0.3958, 0.1755, 0.5662], ["H", "2i", 0.4234, 0.8517, 0.6541], ["H", "2i", 0.4177, 0.4737, 0.1361], ["N", "2i", 0.197, 0.2402, 0.3385]], "relaxed_in": "r²SCAN+rVV10", "starting_structure": "a measured one from the Crystallography Open Database"}, "ground_state": {"method": "r²SCAN+rVV10", "program": "dft", "energy_above_hull_meV_per_atom": 227, "band_gap_eV": 1.69, "magnetic_order": "none"}, "notes_on_the_results": {"notes": ["Spin–orbit coupling doesn't change the gap in r²SCAN on this structure, and so is taken not to change HSE06's.", "The remaining notes are on the crystal's structure and ground state.", "Its volume ends 8% smaller and its cell's b ends 7% shorter than in the measured structure from which it began. The calculation leaves out thermal and zero-point expansion."]}, "run_times": {"this_property": ["HSE06 single point with band energies (42 atoms, 24 k-points, bands at 5 k-points): 27 s on 16 vCPUs (AMD EPYC).", "r²SCAN single point, 2 runs (42 atoms): 6 s (24 k-points) and 13 s (120 k-points) on 16 vCPUs (AMD EPYC).", "r²SCAN single point with band energies, 2 runs (42 atoms, 24 k-points): 7 s (bands at 22 k-points) and 15 s (bands at 130 k-points) on 16 vCPUs (AMD EPYC).", "r²SCAN+SOC single point with band energies (42 atoms, 24 k-points, with a search for the band edges over many further k-points): 22 s on 16 vCPUs (AMD EPYC).", "Together these used 24 vCPU-minutes.", "Of these, the runs added for a study of the band edges with spin–orbit coupling (methods run: r²SCAN, r²SCAN+SOC) used 17 vCPU-minutes.", "A calculation may also rest on runs that weren't added for it."]}}